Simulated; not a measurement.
{"formula": "Sr4GaTaO8", "space_group": "Cmmm", "property": "lattice thermal conductivity", "of": {"temperature_K": 600}, "method": {"name": "the phonons' Boltzmann equation with three-phonon, four-phonon and isotope scattering, and wave-like tunnelling between branches, on forces from r²SCAN", "program": "The DFT code, phono3py 4.13 and FourPhonon 1.3, with our own scripts for the force constants", "known_error": "In our tests near 300 K, some in PBEsol, crystals that were too anharmonic for this method or had imaginary modes came out at 0.3 to 4 times the measured value."}, "notes": ["The crystal is taken as perfectly ordered, and any mixing of its elements on one kind of site, as in a solid solution, would usually lower the conductivity, and greatly if their masses differ widely.", "An element's sites are numbered in the order in which the structure lists them.", "Wavevectors q are in the reciprocal axes of the conventional cell. After ≡ comes the shortest equivalent one.", "The values leave out spin–orbit coupling.", "The remaining notes are on the crystal's structure and ground state.", "In a wide-gap oxide of Ti, V, Nb, Ta, Mo or W, the gap in r²SCAN is typically 0 to 15% below the measured edge of absorption, by our tests."], "caution": "Some of these results are doubtful; see the notes after them.", "values": {"conductivity_W_per_m_K": null}, "structure": {"cell": {"a": 5.564, "b": 12.619, "c": 5.555}, "sites": [["Sr", "4i", 0, 0.3515, 0], ["Sr", "4j", 0, 0.1446, 0.5], ["Ga", "2a", 0, 0, 0], ["Ta", "2c", 0.5, 0, 0.5], ["O", "4i", 0, 0.1589, 0], ["O", "4j", 0, 0.34, 0.5], ["O", "8o", 0.2508, 0, 0.2518]], "relaxed_in": "r²SCAN", "starting_structure": "a guess, made by putting other elements into another crystal's structure, and relaxing or resizing it with learned potentials"}, "ground_state": {"method": "r²SCAN", "program": "dft", "energy_above_hull_meV_per_atom": 0, "magnetic_order": "none"}, "notes_on_the_results": {"notes": ["The conductivity isn't settled, since at 600 K the calculated widths of its phonons are on average 8.7% of their frequencies, and we trust this perturbation theory only up to 8%. Without four-phonon scattering, whose calculated rates are unsure once they are so high, the mean width would be 5.6%. The fitted force constants give no imaginary phonon.", "The solution itself came to 1.94 W/(m K), as a mean over directions. That and the figures below may be far off, and count as no values. In our tests, crystals that were too anharmonic mostly came out at 0.4 to 0.9 times their measured conductivities, but CuI at 4 times. The force constants were fitted to the forces in 100 randomly displaced supercells, with Born charges found by perturbation theory with r²SCAN.", "By direction, the solution came to 2.21 W/(m K) along a, 1.57 along b and 2.03 along c.", "The heat capacity is 2.81 MJ/(m³ K). In displacements as large as classical thermal motion's, the cubic forces are 21% of the harmonic ones. The strongest bonds set that figure, which says little of a loosely held atom. Over all the modes, most of which carry little heat, the phonons' widths are on average 8.7% of their frequencies, and would be 5.6% without four-phonon scattering. Four-phonon collisions make 25% of the scattering of those that carry the heat.", "Half of the heat is carried by phonons below 75 cm⁻¹, and nine tenths below 399, in a spectrum that reaches 849. Half is carried by free paths of over 3.1 nm, in modes that hold 1.6% of the heat capacity. Half is carried by phonons that are faster than 3.0 km/s, and half by those that live longer than 1.0 ps. These medians follow whichever modes still carry the heat, so more scattering can raise them.", "By frequency, in steps of 100 cm⁻¹ from zero, the shares of the heat are 54, 19, 10, 7, 3 and 3%, with 4% above 600. By branch, counted from the lowest at each wavevector, the first 6 carry 19, 23, 10, 1, 1 and 2%, and the other 36 together 45%.", "These are the 8 modes with the largest shares of the heat on this mesh of 486 wavevectors, each with its number of equivalent wavevectors, its frequency, speed and lifetime, and their joint share: branch 3 at q = (1/9, 0, 0), ×2, 39 cm⁻¹, 5.7 km/s, 9.1 ps, 3.3%; branch 1 at q = (1/9, 0, 0), ×2, 22 cm⁻¹, 3.2 km/s, 26 ps, 3.0%; branch 3 at q = (1/9, 0, 1/9), ×4, 56 cm⁻¹, 5.6 km/s, 4.3 ps, 2.8%; branch 2 at q = (1/9, 0, 0), ×2, 24 cm⁻¹, 3.4 km/s, 17 ps, 2.2%; branch 2 at q = (0, 0, 1/9), ×2, 24 cm⁻¹, 3.5 km/s, 16 ps, 2.2%; branch 2 at q = (1/9, 1/3, 1/9), ×8, 43 cm⁻¹, 3.0 km/s, 5.4 ps, 2.0%; branch 2 at q = (0, 1/3, 0), ×2, 29 cm⁻¹, 3.1 km/s, 13 ps, 2.0%; branch 1 at q = (1/9, 0, 1/9), ×4, 31 cm⁻¹, 3.3 km/s, 8.9 ps, 2.0%. The modes nearest Γ also stand for the longer waves that the mesh misses, so their shares, and those of the lowest frequencies, depend on the mesh. The four-phonon rates are sampled at random, so the lifetime and share of a mode that is scattered mostly that way can be far off.", "It would be 33% higher without four-phonon scattering, the same with one isotope of each element, and 1% lower by relaxation times, which treat every collision as resisting the flow. Tunnelling between modes gives 35% of it, or 0.68 W/(m K), which is left out of the shares of the heat above. Our own correction for the longest sound waves, which phono3py's mesh samples poorly, gives 8% of the conductivity. In grains of 100 nm, whose walls scatter every phonon, it is 1.79 W/(m K), or 92% as much. That includes 0.68 W/(m K) of tunnelling, which was calculated again with the walls' scattering added to the modes' widths. Of the heat in those grains, tunnelling aside, half is carried below 110 cm⁻¹ and nine tenths below 432, and the lowest three branches carry 46%. With tunnelling, the conductivity within such a grain is 1.99 W/(m K) along a, 1.48 along b and 1.89 along c. Tunnelling isn't calculated again for the mean values without four-phonon scattering and with one isotope of each element, but is held at 0.68 W/(m K).", "By the fitted force constants, the lowest optical mode at Γ is 61 cm⁻¹, moving the atoms mostly along c, with 56% of its kinetic energy on O (22% on O1 and 17% on O3) and 44% on Sr (41% on Sr2); and the lowest mode of the waves that double the cell, at the zone-boundary point q = (1, 0, 0) ≡ (0, 1, 0), is 65 cm⁻¹, moving the atoms mostly along a, with 41% of its kinetic energy on Sr (26% on Sr2 and 15% on Sr1), 33% on Ta, 15% on O (11% on O3) and 11% on Ga. A mode can be low because its atoms are heavy, so these shares needn't show which atom is held most loosely.", "At 600 K its phonons are strongly damped. Heat then also shifts their frequencies, which is left out, and can change the value by a third or more.", "A separate calculation of its harmonic spectrum, by frozen waves, found no imaginary mode at its own wavevectors."]}, "run_times": {"this_property": ["Drawing of randomly displaced supercells: 2 s on 4 vCPUs (AMD EPYC).", "r²SCAN single point, 58 runs: from 7 s (70 atoms, 4 k-points) to 15 s (70 atoms, 6 k-points) on 16 vCPUs (AMD EPYC), summing to 10 min.", "r²SCAN single point, 46 runs: from 13 s (42 atoms, 4 k-points) to 28 s (56 atoms, 6 k-points) on 4 vCPUs (AMD EPYC), summing to 14 min.", "r²SCAN DFPT permittivity and Born charges with their ground state (14 atoms, 48 k-points, further k-points of its own for the field's response): 21 s on 16 vCPUs (AMD EPYC).", "phono3py and FourPhonon, phonon Boltzmann transport with three-phonon scattering and randomly sampled four-phonon processes, after a fit of force constants to given forces (14 atoms, 486 three-phonon q-points): 3.4 min on 16 vCPUs (Intel Xeon).", "Together these used 4.6 vCPU-hours."]}}